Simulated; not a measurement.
{"material": "amorphous Bi₄₉Ti₃₁Nb₂₀ oxide", "nominal_atomic_percent": {"Bi": 17.16, "Nb": 7.01, "O": 64.97, "Ti": 10.86}, "how_its_cells_were_made": "The learned potential PET-MAD-S 1.6 cooled 6 melts of about 100 atoms (starting temperature 3400 to 3900 K) at 75 to 85 K/ps, with its pressure corrected to DFT's, to 45% of their starting temperature, and then to 300 K in a few ps. VASP, in r²SCAN+rVV10 without spin, then relaxed each glass's atoms and volume at 0 K. Springs kept the hot anions from pairing. So fast a quench leaves more disorder than a real glass has, and the composition may really crystallise or unmix.", "cell": "Number 1 of 6. One cell's values scatter about the glass's.", "atoms_in_the_cell": {"Bi": 17, "Nb": 7, "O": 65, "Ti": 11}, "structure": {"method": "A learned potential's quench, last relaxed in r²SCAN+rVV10 by our DFT code.", "cubic_cell_side_angstrom": 11.297, "positions_angstrom": {"Bi": [[0.64, 1.29, 9.36], [1.13, 10.64, 1.07], [4.28, 5.8, 8.12], [8.78, 2.88, 7.96], [7.88, 4.48, 4.63], [1.8, 6.12, 2.99], [5.99, 4.73, 0.5], [1.89, 2.63, 3.06], [3.97, 1.17, 0.05], [10.7, 10.78, 4.76], [5.1, 2.02, 7.66], [8.82, 9.32, 7.48], [6.27, 9.91, 10.79], [4.02, 10.03, 3.04], [1.7, 4.14, 6.4], [1.74, 8.04, 6.32], [9.5, 8.58, 0.83]], "Nb": [[8.2, 6.43, 10.03], [7.3, 0.54, 5.42], [7.02, 0.67, 2.03], [5.21, 6.94, 4.67], [2.34, 4.36, 10.97], [9.61, 6.13, 6.96], [9.79, 2.34, 3.05]], "O": [[11.08, 3.33, 1.98], [2.36, 4.05, 1.58], [0.31, 9.05, 11.24], [3.64, 6.33, 3.97], [6.07, 11.01, 6.65], [1.48, 10.33, 5.13], [7.68, 10.14, 2.19], [9.85, 8.0, 6.11], [9.97, 2.83, 4.75], [8.38, 7.81, 3.47], [5.97, 11.28, 3.8], [2.57, 6.12, 6.76], [5.7, 2.05, 2.27], [7.6, 7.75, 11.23], [9.54, 5.85, 4.92], [8.01, 1.42, 3.71], [6.35, 8.55, 5.54], [11.28, 6.82, 8.36], [2.51, 10.93, 10.64], [5.34, 6.2, 6.36], [3.76, 8.57, 5.48], [2.88, 8.58, 1.84], [1.85, 4.8, 9.11], [4.06, 3.84, 7.41], [8.57, 1.08, 6.58], [6.49, 5.59, 9.9], [3.65, 0.85, 4.86], [4.3, 8.67, 10.64], [10.02, 7.36, 10.45], [8.7, 5.19, 0.2], [5.04, 6.44, 1.13], [6.47, 5.86, 3.82], [5.53, 8.47, 3.18], [6.05, 2.23, 5.54], [10.98, 0.75, 3.11], [3.84, 3.29, 3.85], [4.85, 11.1, 9.61], [7.06, 0.66, 0.04], [11.0, 4.85, 6.93], [1.51, 1.45, 6.83], [8.79, 4.08, 2.55], [8.25, 10.23, 4.96], [8.91, 10.14, 10.74], [2.5, 6.32, 11.27], [6.74, 2.77, 8.57], [8.79, 1.45, 1.44], [1.38, 4.48, 4.27], [9.37, 5.15, 8.92], [4.91, 8.64, 8.2], [3.36, 10.49, 7.4], [8.05, 5.11, 6.78], [10.64, 9.16, 3.47], [2.06, 2.42, 10.54], [10.7, 9.57, 8.4], [11.06, 3.14, 8.93], [9.2, 1.31, 9.39], [2.88, 0.88, 1.86], [2.0, 8.67, 9.03], [10.51, 6.4, 2.35], [4.2, 4.12, 10.75], [11.03, 0.67, 0.0], [0.15, 4.84, 11.11], [5.19, 10.76, 1.25], [0.76, 7.19, 4.6], [8.39, 7.39, 8.26]], "Ti": [[10.08, 4.87, 1.38], [3.5, 9.73, 9.25], [11.27, 4.96, 9.27], [10.17, 7.41, 3.99], [4.92, 1.95, 4.03], [7.23, 9.11, 3.73], [5.03, 9.4, 6.62], [3.69, 7.5, 0.59], [0.17, 8.33, 9.47], [9.09, 0.61, 11.0], [2.48, 0.2, 6.11]]}}, "density": {"method": "The volume that VASP's r²SCAN+rVV10 gave after the learned potential's quench.", "known_error": "It was 4% from the measured density (root mean square) in 45 oxide glasses and dense films.", "g_per_cm3": 6.64}, "thermal_conductivity": {"method": "Calculated by the harmonic theory of Allen and Feldman, in r²SCAN+rVV10 without spin, by our plane-wave PAW DFT code. That relaxed the cell's atoms again at its volume, to 0.003 eV/Å, and found its force constants by perturbation theory, at 500 eV and Γ. They were interpolated to 4×4×4 wavevectors, with the long-ranged forces of the Born charges. A mode's diffusivity sums its couplings to the others by the heat flux, and we gave that sum's delta function a Gaussian's standard deviation of 1 meV, which is four spacings of the lower half of the modes. The modes have Bose–Einstein statistics, and the structure is frozen at every temperature. Anharmonicity, the long free paths of sound waves, any electrons' heat and a film's interfaces are left out.", "known_error": "It usually reads low, and it failed its check on films. For about 55 bulk oxide glasses at room temperature, it gave a median 0.8 of the measured value, and 0.65 to 1.1 for eight in ten. About a quarter of those were measured as diffusivities, which we multiplied by our own heat capacities. For 19 oxide and nitride films the median was 0.8 too, but that range was 0.5 to 1.6, and it predicted the changes between one laboratory's films no better than assuming none. In–Zn and In–Ga–Zn oxides read 0.45 to 0.75, and no oxide of Hf or Zr could be checked. Other temperatures are nearly unchecked, and the cold values can be much lower still, as Si₃N₄'s was at 100 K.", "at_300_k_w_per_m_k": 0.634, "along_x_y_and_z_at_300_k_w_per_m_k": [0.662, 0.612, 0.627], "by_temperature_w_per_m_k": {"100 K": 0.31, "150 K": 0.432, "200 K": 0.522, "250 K": 0.587, "300 K": 0.634, "400 K": 0.693, "500 K": 0.726, "600 K": 0.746}}, "dielectric_response": {"method": "Perturbation theory in r²SCAN+rVV10 by our DFT code, on a shifted 2×2×2 mesh, with the ions' part from the harmonic modes at Γ. One soft mode can dominate that part in a cell.", "known_error": "These weren't themselves checked against measurements. In 356 oxide cells both constants were a median 2% above those of a method in VASP, whose static constant erred by about 25% against measured oxides. That one was 1.6 to 1.8 times too high for five of nine films with much La or Zr, and only 0.4 to 0.6 of the four highest measured constants, those of Nb₂O₅, SrTa₂O₆, LaLuO₃ and a bismuth borate.", "electronic_dielectric_constant": 5.25, "static_dielectric_constant": 31.1, "mean_born_charges_e": {"Bi": 4.31, "Nb": 6.11, "O": -2.64, "Ti": 5.05}}, "run_times": ["r²SCAN+rVV10 relaxation, perturbation theory with a field and Allen–Feldman sums in our DFT code (100 atoms): 627 s on 16 vCPUs (AMD EPYC)."]}